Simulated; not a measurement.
{"formula": "CsLuZnS3", "space_group": "Cmcm", "property": "orbital make-up of the electronic states", "method": {"name": "r²SCAN+rVV10, with Löwdin's projections of the states", "program": "our DFT code", "known_error": "In our tests on 61 crystals, our DFT code and VASP agreed within 0.05 eV on a centre and 1 point on a share nine times in ten, but another choice of orbitals often changes a share by 10 to 60% of itself, and typically moves a centre by 0.1 eV, or by 0.3 for an early metal's d and 0.7 for a metal's p."}, "notes": ["Our DFT code projects the states on free atoms' orbitals, made orthogonal by Löwdin's method, and our own script averages over energy, so counts and shares are approximate.", "A shell's centre is the mean energy of the middle 80% of its filled states, over all its element's atoms, and its marks are the means around their 10% and 90% points. Its count includes its share of the bonds, so a formally empty shell has one too.", "In our tests against measurement (in arXiv:1505.05245 and arXiv:2007.11150), r²SCAN put the d states of Zn and Cd 1.6 to 3.2 eV too high.", "Energies are from the valence-band top, and states are counted down to −12 eV, or −17 for Cs 5p, Lu 5d, Zn 3d and S 3p. A shell may have gaps between its marks, so its centre is a mean and needn't be a level. Weight in a distant band can pull a mark far out, and the centre too.", "The shares of the highest filled and the lowest empty state are means over any states that are degenerate with them. Those within 0.3 eV can differ, since a flatter band nearby can outweigh that state.", "The rest of the states lies in shells that aren't named, such as most elements' outer s, or in no orbital, as between the atoms. Most metals' empty p shells aren't projected on, so their neighbours' counts and shares take in part of that weight.", "The empty d shell of Cs isn't projected on, so the other atoms' shares take in part of that weight.", "The d shell of Lu is wide enough to take in part of the neighbours' states, so its weight in the filled states can be too high.", "r²SCAN puts Lu's filled 4f levels too high, so their centre is too shallow.", "These states are calculated without spin–orbit coupling, which would split Cs 5p and Lu 4f.", "The remaining notes are on the crystal's structure and ground state.", "The gap in r²SCAN+rVV10 is typically 20 to 30% too narrow, by our tests."], "values": {"filled_shells": {"Cs 5p": {"electrons_per_atom": 6.0, "centre_eV": -7.64, "lower_mark_eV": -8.1, "upper_mark_eV": -7.1}, "Lu 5d": {"electrons_per_atom": 2.0, "centre_eV": null, "lower_mark_eV": null, "upper_mark_eV": -1.2}, "Lu 4f": {"electrons_per_atom": 14.0, "centre_eV": -3.69, "lower_mark_eV": -3.8, "upper_mark_eV": -3.6}, "Zn 3d": {"electrons_per_atom": 10.0, "centre_eV": -6.19, "lower_mark_eV": -6.4, "upper_mark_eV": -5.7}, "S 3p": {"electrons_per_atom": 5.0, "centre_eV": -1.88, "lower_mark_eV": -4.1, "upper_mark_eV": -0.5}}, "shares_within_0.3_eV_of_the_valence_band_top_percent": {"S 3p": 92, "Zn 3d": 2, "Lu 4f": 2, "Lu 5d": 1, "the rest": 3}, "shares_within_0.3_eV_of_the_conduction_band_bottom_percent": {"Lu 5d": 60, "S 3p": 9, "the rest": 31}, "shares_of_the_highest_filled_state_percent": {"S 3p": 95, "Zn 3d": 3, "Lu 4f": 2, "the rest": 1}, "shares_of_the_lowest_empty_state_percent": {"Lu 5d": 60, "S 3p": 7, "the rest": 33}}, "structure": {"cell": {"a": 3.92, "b": 15.288, "c": 10.329}, "sites": [["Cs", "4c", 0, 0.2608, 0.25], ["Lu", "4a", 0, 0, 0], ["Zn", "4c", 0, 0.5414, 0.25], ["S", "4c", 0, 0.9499, 0.25], ["S", "8f", 0, 0.3856, 0.556]], "relaxed_in": "r²SCAN+rVV10", "starting_structure": "a calculated one, made by putting other elements into a structure from the Materials Project or the Crystallography Open Database and relaxing it with the learned potential PET-OMat"}, "ground_state": {"method": "r²SCAN+rVV10", "program": "our DFT code", "energy_above_hull_meV_per_atom": 0, "magnetic_order": "none"}, "notes_on_the_results": {"notes": ["Part of Lu 5d lies far down, among the s bands, which pull its lower mark down to −11.9 eV, and can pull its centre too, which comes out at −3.89 eV, so neither is given as a value.", "The highest energy at which Cs 5p holds most of the states is −7.11 eV, and the next band begins 0.70 eV above that."]}, "run_times": {"this_property": ["Our DFT code, r²SCAN+rVV10 single point with density of states (12 atoms, 147 k-points, 1,350-point k-mesh for the density of states): 29 s on 16 vCPUs (AMD EPYC)."]}}